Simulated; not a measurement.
{"formula": "Mg2CuAgBi2", "space_group": "Pm", "property": "Bader charges", "method": {"name": "r²SCAN, with Bader's analysis of the density", "program": "our DFT code", "known_error": "In our tests on over 100 crystals, our DFT code's and VASP's mean charges of an element differed by 0.01 e in the median, and by about 0.3 e at most, in perchlorates, where our DFT code's match a calculation with all the electrons."}, "notes": ["Sites are numbered by element in the order of the structure's list, and are given only where an element's atoms differ by 0.05 e or more.", "A Bader charge is not an oxidation state: in a salt it's usually smaller, and in an alloy it also counts how the atoms share the space.", "Our own script averages the atoms' charges, and gives any maximum of the density on a bond between two like atoms of a non-metal or metalloid to those atoms.", "Electrons between the atoms, as in an electride, count as an atom's unless the density has a maximum there.", "The values leave out spin–orbit coupling."], "values": {"mean_charges_e": {"Mg": 1.56, "Cu": -0.7, "Ag": -0.94, "Bi": -0.74}, "charges_of_unlike_sites_e": {"Bi1": -0.69, "Bi2": -0.82, "Bi3": -0.74, "Bi4": -0.73, "Bi5": -0.78, "Bi6": -0.73, "Bi7": -0.65, "Bi8": -0.8}, "mean_basin_volumes_Å3": {"Mg": 7.5, "Cu": 21.1, "Ag": 27.5, "Bi": 37.6}}, "structure": {"cell": {"a": 8.005, "b": 4.599, "c": 15.295, "beta": 99.67}, "sites": [["Mg", "1a", 0, 0, 0], ["Mg", "1a", 0.2441, 0, 0.7511], ["Mg", "1a", 0.4888, 0, 0.501], ["Mg", "1a", 0.7444, 0, 0.2443], ["Mg", "1b", -0.0026, 0.5, 0.5018], ["Mg", "1b", 0.2424, 0.5, 0.2427], ["Mg", "1b", 0.4987, 0.5, 0.001], ["Mg", "1b", 0.7568, 0.5, 0.755], ["Cu", "1a", 0.1804, 0, 0.5648], ["Cu", "1a", 0.6864, 0, 0.0606], ["Cu", "1a", 0.9401, 0, 0.8158], ["Cu", "1b", 0.1837, 0.5, 0.0592], ["Ag", "1a", 0.4285, 0, 0.3084], ["Ag", "1b", 0.4358, 0.5, 0.8133], ["Ag", "1b", 0.6832, 0.5, 0.5661], ["Ag", "1b", 0.9347, 0.5, 0.3096], ["Bi", "1a", 0.1221, 0, 0.3827], ["Bi", "1a", 0.3699, 0, 0.116], ["Bi", "1a", 0.6377, 0, 0.879], ["Bi", "1a", 0.884, 0, 0.6329], ["Bi", "1b", 0.1147, 0.5, 0.8775], ["Bi", "1b", 0.3563, 0.5, 0.622], ["Bi", "1b", 0.6205, 0.5, 0.3749], ["Bi", "1b", 0.8702, 0.5, 0.1173]], "relaxed_in": "r²SCAN", "starting_structure": "a calculated one from the Open Quantum Materials Database"}, "ground_state": {"method": "r²SCAN", "program": "our DFT code", "energy_above_hull_meV_per_atom": 40, "magnetic_order": "none"}, "run_times": {"this_property": ["Our DFT code, r²SCAN single point with Bader charges (24 atoms, 168 k-points): 1.8 min on 16 vCPUs (Intel Xeon)."]}}